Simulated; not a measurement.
{"formula": "C8H9BCuF6N4", "space_group": "P4/nbm", "property": "altermagnetism and spin splitting", "method": {"name": "r²SCAN+rVV10", "program": "dft", "known_error": "Its classing of a given order agreed with a second analysis for all 137 antiferromagnets in our tests, so it is as sure as the calculated order and structure."}, "notes": ["These values belong to the calculated collinear order, which may well not be the real one, and another order would have others.", "The remaining notes are on the crystal's structure and ground state.", "Without a U, the gap in r²SCAN+rVV10 of a compound with moments on an open d shell can be several times too narrow.", "r²SCAN+rVV10 can choose the wrong magnetic order, or give one to a crystal that really has none."], "values": {"is_altermagnet": false, "largest_spin_moment_within_a_sphere_μB": 0.66}, "structure": {"origin_choice": 2, "cell": {"a": 9.549, "c": 6.597}, "sites": [["Cu", "2a", 0.25, 0.25, 0], ["B", "2d", 0.75, 0.25, 0.5], ["C", "16n", 0.0087, 0.0938, 0.1512], ["N", "8i", 0.1013, 0.1013, 0], ["H", "2b", 0.25, 0.25, 0.5], ["H", "16n", 0.0167, 0.1698, 0.2723], ["F", "4g", 0.25, 0.25, 0.3298], ["F", "8m", 0.1646, 0.8354, 0.3781]], "relaxed_in": "r²SCAN+rVV10", "starting_structure": "a measured one from the Crystallography Open Database"}, "ground_state": {"method": "r²SCAN+rVV10", "program": "dft", "energy_above_hull_meV_per_atom": 228, "magnetic_order": "antiferromagnetic"}, "notes_on_the_results": {"notes": ["In the calculated order, spins are parallel out to 6.60 Å, and opposed in all of the Cu–Cu pairs at 6.75 Å and in all at 9.44 Å. The real crystal's pattern can be another.", "It isn't an altermagnet, since an inversion takes one spin's atoms to the other's, which makes the two spins' bands the same at every k-point. None of the orders that were searched is one."]}}